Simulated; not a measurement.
{"formula": "LiMgVO4", "space_group": "Cmcm", "property": "Bader charges", "method": {"name": "r²SCAN, with Bader's analysis of the density", "program": "our DFT code", "known_error": "In our tests on over 100 crystals, our DFT code's and VASP's mean charges of an element differed by 0.01 e in the median, and by about 0.3 e at most, in perchlorates, where our DFT code's match a calculation with all the electrons."}, "notes": ["Sites are numbered by element in the order of the structure's list, and are given only where an element's atoms differ by 0.05 e or more.", "A Bader charge is not an oxidation state: in a salt it's usually smaller, and in an alloy it also counts how the atoms share the space.", "Our own script averages the atoms' charges, and gives any maximum of the density on a bond between two like atoms of a non-metal or metalloid to those atoms.", "The remaining notes are on the crystal's structure and ground state.", "In a chromate or an alkali metal's vanadate, the gap in r²SCAN can be too wide, as four were by 15 to 23% in our tests."], "values": {"mean_charges_e": {"Li": 0.9, "Mg": 1.77, "V": 2.26, "O": -1.23}, "charges_of_unlike_sites_e": {"O1": -1.16, "O2": -1.3}, "mean_basin_volumes_Å3": {"Li": 3.2, "Mg": 4.8, "V": 7.4, "O": 14.9}}, "structure": {"cell": {"a": 5.624, "b": 8.571, "c": 6.216}, "sites": [["Li", "4c", 0, 0.3376, 0.25], ["Mg", "4a", 0, 0, 0], ["V", "4c", 0, 0.6455, 0.25], ["O", "8f", 0, 0.241, 0.5298], ["O", "8g", 0.2448, 0.5199, 0.25]], "relaxed_in": "r²SCAN", "starting_structure": "a measured one from the Crystallography Open Database"}, "ground_state": {"method": "r²SCAN", "program": "our DFT code", "energy_above_hull_meV_per_atom": 0, "magnetic_order": "none"}, "run_times": {"this_property": ["Our DFT code, r²SCAN single point with Bader charges (14 atoms, 288 k-points): 14 s on 4 vCPUs (AMD EPYC)."]}}